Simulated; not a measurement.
{"formula": "Ba2Au4InGe3", "space_group": "P-4m2", "property": "plasma frequency and Fermi velocity", "method": {"name": "r²SCAN", "program": "The DFT code and BoltzTraP2 26.3.1", "known_error": "In our tests on 28 metals, its plasma frequencies missed the measured ones by 13% in the median and were mostly too high, most of all in the magnets Fe and FeSn, at 1.7 and 2.6 times the measured."}, "notes": ["BoltzTraP2 interpolated the bands from 228 irreducible k-points. The sums over the Fermi surface are at 300 K, without spin–orbit coupling. The plasma frequency is Drude's, unscreened. All electrons are taken to have one mean free path λ, which isn't calculated. Correlations that make electrons heavier are left out."], "structure": {"cell": {"a": 4.647, "c": 10.907}, "sites": [["Ba", "2g", 0, 0.5, 0.2402], ["Au", "1a", 0, 0, 0], ["Au", "1b", 0.5, 0.5, 0], ["Au", "2g", 0, 0.5, 0.6381], ["In", "1c", 0.5, 0.5, 0.5], ["Ge", "1d", 0, 0, 0.5], ["Ge", "2g", 0, 0.5, 0.8775]], "relaxed_in": "r²SCAN", "starting_structure": "a calculated one from the Alexandria database"}, "values": {"plasma_frequency_eV": 4.51, "rms_fermi_velocity_1e5_m_per_s": 6.51, "resistivity_times_mean_free_path_1e-16_ohm_m2": 16.2, "lowest_plasma_frequency_eV": 3.54, "highest_plasma_frequency_eV": 4.92, "resistivity_times_mean_free_path_along_best_axis_1e-16_ohm_m2": 13.8, "resistivity_times_mean_free_path_along_worst_axis_1e-16_ohm_m2": 25.0}, "ground_state": {"method": "r²SCAN", "program": "dft", "energy_above_hull_meV_per_atom": 14, "magnetic_order": "none"}, "notes_on_the_results": {"notes": ["The plasma frequency is 4.92 eV in the ab plane and 3.54 along c, with a root mean square of 4.51. On their own k-mesh, these sums have 0.43 states per eV and atom at the Fermi level.", "The resistivity times λ is 13.8 × 10⁻¹⁶ Ω m² in the ab plane and 25.0 along c, with a harmonic mean of 16.2."]}, "run_times": {"this_property": ["r²SCAN single point with band energies (10 atoms, 196 k-points, bands at 40 k-points): 36 s on 4 vCPUs (AMD EPYC).", "r²SCAN single point with band energies, 4 runs (10 atoms, 196 k-points): from 17 s (bands at 98 k-points) to 44 s (bands at 320 k-points) on 16 vCPUs (AMD EPYC), summing to 2.0 min.", "BoltzTraP2, band interpolation and Boltzmann transport, 3 runs (10 atoms, 6 bands): from 6 s (40 irreducible k-points) to 6 s (228 irreducible k-points) on 4 vCPUs (Intel Xeon), summing to 18 s.", "Together these used 36 vCPU-minutes."]}}